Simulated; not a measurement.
{"formula": "Eu2VO4", "space_group": "C2/m", "property": "band gap", "method": {"name": "HSE06, without phonons or spin–orbit coupling", "program": "dft", "known_error": "In our tests HSE06 left no gap in two magnets that are measured to have one of about 1 eV or more."}, "notes": ["Those differ slightly, which adds to the error of any difference between the runs, and can by itself fail a check.", "The calculation keeps the crystal's symmetry, so it could miss a gap that needs orbitals or charges to order, or atoms to pair.", "The remaining notes are on the crystal's structure and ground state.", "r²SCAN can make the volume of a compound of divalent Eu 5% too small.", "r²SCAN+U can choose the wrong magnetic order, or give one to a crystal that really has none.", "With a U, an order of the d orbitals can distort a crystal far more than it really does."], "caution": "Some of these results are doubtful; see the notes after them.", "values": {"band_gap_eV": 0.0, "sizes_of_the_largest_moments_within_atomic_spheres_μB": {"Eu": 6.43, "V": 1.25}}, "structure": {"cell": {"a": 13.006, "b": 3.769, "c": 3.855, "beta": 106.98}, "sites": [["Eu", "4i", 0.3555, 0, 0.3544], ["V", "2a", 0, 0, 0], ["O", "2b", 0, 0.5, 0], ["O", "2c", 0, 0, 0.5], ["O", "4i", 0.1677, 0, 0.1689]], "relaxed_in": "r²SCAN+U (U = 1 eV on V)", "starting_structure": "a measured one from the Crystallography Open Database"}, "ground_state": {"method": "r²SCAN+U", "program": "dft", "energy_above_hull_meV_per_atom": 0, "band_gap_eV": 0.0, "magnetic_order": "ferromagnetic", "kind_of_order_is_decided_in_this_method": false}, "notes_on_the_results": {"notes": ["It isn't counted as a half-metal in HSE06: the majority spin has a gap of 1.39 eV, but the Fermi level lies at or beyond its upper edge.", "The moments change markedly in HSE06: one on V is 1.25 μB and has turned over, against 1.29 μB in r²SCAN+U.", "HSE06's run for the gap ends with other moments than the ground state's: the net moment per formula unit goes from 15.00 to 11.57 μB and some moments are opposed to the others.", "The remaining notes are on the crystal's structure and ground state.", "The crystal's structure is within 0.1 Å of space group I4/mmm.", "The crystal's relaxation began in space group I4/mmm with 7 atoms in the primitive cell, and didn't keep that symmetry.", "Learned potentials relaxed some other structures of this formula and put them higher, and DFT didn't calculate them, so one may still be lower.", "The lowest calculated mixture of competing phases rests on the fitted energy of V, with which that metal's compounds are usually off by 0.1 eV for each of its atoms, and seldom by over 0.3. Alloys and other metal-rich compounds of V are left out in r²SCAN+U, and one of them might lower the mixture.", "The magnetic order is undecided, since an order that lay near or below parallel spins in rougher runs has no final run on this structure.", "Relaxing the crystal in its magnetic order failed or led to another order, so its structure is not its own minimum.", "r²SCAN puts europium's filled 4f states too high, which often closes a gap, and then makes its magnetic order unreliable. In that functional the crystal's electrons nearly fill whole bands, so the real one may well be a semiconductor."]}, "run_times": {"this_property": ["HSE06 single point with band energies, 2 runs (7 atoms, 147 k-points, bands at 13 k-points, spin-polarised): 6.3 to 8.0 min each on 16 vCPUs (AMD EPYC).", "PBEsol+U single point (7 atoms, 36 k-points, spin-polarised): 11 s on 4 vCPUs (AMD EPYC).", "PBEsol+U search for the lowest filling of the orbitals (7 atoms, 36 k-points, spin-polarised, light settings): 63 s on 4 vCPUs (AMD EPYC).", "PBEsol+U single point (7 atoms, 36 k-points, spin-polarised): 7 s on 4 vCPUs (AMD EPYC).", "Together these used 3.9 vCPU-hours."]}}